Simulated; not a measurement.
{"formula": "Rb2AgBr3", "space_group": "Pnma", "property": "electronic permittivity and Born charges", "method": {"name": "HSE06 perturbation theory, with the ions held, on the structure from r²SCAN+rVV10", "program": "dft", "known_error": "In our tests of HSE06 on 19 crystals without moments, the electronic permittivity was typically 2% from the measured one, and at worst 35% too low."}, "notes": ["The indices and the reflectance, at normal incidence, hold well below the gap and above the vibrations, and the polarisability is by Clausius and Mossotti's relation. A single permittivity is a mean over directions, and the single index and the reflectance follow from the mean electronic permittivity. The principal indices are listed lowest first, and the birefringence is their spread.", "Tensors have x along a and y in the plane of a and b, and a Born tensor is that of the atom at its site's listed position, with a row for each direction of the field. An element's sites are numbered in the structure's order.", "The structure's stability wasn't tested in HSE06.", "The remaining notes are on the crystal's structure and ground state.", "r²SCAN+rVV10 puts Cu's and Ag's filled d levels too high, so such a compound's gap is typically 1 to 2 eV too narrow, and can close."], "structure": {"cell": {"a": 9.474, "b": 4.627, "c": 18.512}, "sites": [["Rb", "4c", 0.073, 0.25, 0.2116], ["Rb", "4c", 0.248, 0.25, 0.9591], ["Ag", "4c", 0.1281, 0.25, 0.6348], ["Br", "4c", 0.0036, 0.25, 0.4009], ["Br", "4c", 0.1936, 0.25, 0.7767], ["Br", "4c", 0.3846, 0.25, 0.5722]], "relaxed_in": "r²SCAN+rVV10", "starting_structure": "a calculated one from the Materials Project"}, "values": {"electronic_permittivity": 2.92, "refractive_index": 1.71, "principal_refractive_indices": [1.699, 1.699, 1.728], "birefringence": 0.03, "reflectance_below_the_gap": 0.068, "electronic_polarisability_Å3_per_formula_unit": 18.9, "electronic_permittivity_tensor": [[2.89, 0, 0], [0, 2.99, 0], [0, 0, 2.89]], "born_charges_e": [{"site": "Rb1", "mean": 1.18, "tensor": [[1.17, 0, -0.14], [0, 1.28, 0], [-0.17, 0, 1.08]]}, {"site": "Rb2", "mean": 1.25, "tensor": [[1.29, 0, -0.03], [0, 1.09, 0], [-0.03, 0, 1.37]]}, {"site": "Ag", "mean": 1.11, "tensor": [[1.01, 0, 0], [0, 1.3, 0], [-0.02, 0, 1.02]]}, {"site": "Br1", "mean": -1.21, "tensor": [[-1.04, 0, -0.12], [0, -1.64, 0], [-0.07, 0, -0.96]]}, {"site": "Br2", "mean": -1.16, "tensor": [[-1.08, 0, -0.04], [0, -1.02, 0], [-0.08, 0, -1.37]]}, {"site": "Br3", "mean": -1.17, "tensor": [[-1.35, 0, 0.1], [0, -1.02, 0], [0.12, 0, -1.15]]}]}, "ground_state": {"method": "r²SCAN+rVV10", "program": "dft", "energy_above_hull_meV_per_atom": 0, "magnetic_order": "none"}, "run_times": {"this_property": ["HSE06 single point (24 atoms, 6 k-points): 24 s on 16 vCPUs (AMD EPYC).", "HSE06 DFPT permittivity and Born charges with their ground state (24 atoms, 6 k-points, further k-points of its own for the field's response): 93 s on 32 vCPUs (AMD EPYC).", "Together these used 56 vCPU-minutes."]}}